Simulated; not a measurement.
{"film": "amorphous Ga–Zn oxide (Ga:Zn = 1:5)", "defect": "one added H", "method": "Plane-wave PAW DFT in VASP 6.6.1, with the potentials In_d, Ga_d_GW, Zn, O and H, at 450 eV, in a periodic amorphous cell of about 72 metal atoms, made self-consistent at the one k-point (¼, ¼, ¼). Each run begins with a rough one in PBEsol, which in a charged cell gives a BRMIX warning, as it starts from neutral atoms. Every run is a single point at a structure that r²SCAN relaxed in our DFT code, in a cell that a learned potential had quenched. A defect's structure is a minimum from a search about one site. It needn't be the lowest there, nor its charge the stable one. The cell has one defect for about 100 O, and a uniform background cancels any charge. Its O are matched to the perfect film's by the least movement, which also names any vacant site, and a distance from the defect is from the nearest of that site and its H. r²SCAN and LAK are meta-GGAs, and HSE06 is a screened hybrid. A shift is a core electron's binding energy, as XPS sees it, less its element's mean in the perfect cell. An initial-state shift has no hole, and is that of the depth of r²SCAN's 1s level, for the metals too. A shift with the hole comes from the cost in total energy of taking an electron from one atom's O 1s, In 3d, Ga 2p or Zn 2p shell and out of the cell, while the valence electrons relax, without spin, and the atoms and the other core electrons are held. That cost less the 1s level's depth is set against its mean over eight O, or two atoms of that metal, drawn at random from the perfect cell, and the difference is added to the initial-state shift. A defect's cell is aligned with the perfect one on the levels of the half of the atoms that lie furthest from the defect. The atoms described are any hydroxyl's O, the nearest metal to any H on metal and, where electrons are trapped, the nearby metal or pair of metals whose spheres gain most s electrons in r²SCAN. Beside an H, those must also match the metals that hold the electrons in our DFT code. If that leaves no O or no metal, the most changed one is added, which is that within 4 Å whose 1s level the defect moves most, up or down. In, Ga and Zn count as bonded to O within 2.65, 2.35 and 2.5 Å, and to H within 2.45, 2.2 and 2.25, and H to O within 1.3.", "film's_making": "The film is modelled by 7 cubic, periodic and stoichiometric cells of 150 atoms, with no surface and no hydrogen of their own. A learned potential cooled each from a melt, at 30 K/ps from 1,900 to 700 K, at no pressure. Most compositions were cooled more slowly, but those like this one then tend to crystallise. 1 more of this film's cells was dropped for beginning to crystallise. r²SCAN relaxed the cells to zero pressure, though a cube keeps a shear stress of about 1 GPa, and aged them: it put a vacancy (neutral, and +2) or a proton at each O, or a hydride beside each metal atom, relaxed, undid that and relaxed again, and kept any form that was over 0.04 eV lower with no O–O or metal–metal bond. A wider search can still find lower ones. A sputtered or ALD film isn't made so, and its structure may differ.", "known_errors": "An initial-state shift can have the wrong sign beside a defect: in our first 450 or so defects, r²SCAN's hole added 0.4 to 1.0 eV at a hydroxyl, and took 0.3 to 1.0 eV from a metal with trapped electrons, 0.2 ± 0.1 from a hydride's metal and 0.1 ± 0.2 from an O beside a vacancy. Beside a charged defect that was alone, with no free carriers, the shifts would be roughly 0.2 eV higher for each positive charge and lower for each negative one, which can be 100% of them, and that isn't added. The few drawn atoms leave the zero of the shifts with a hole unsure by about 0.04 eV, or 8% of a shift of 0.5 eV. In five defects' cells, a cutoff of 600 eV or four k-points moved r²SCAN's shifts by at most 0.01 eV, or 2% of their mean size. Between gases, such shifts were within about 5% of those of PySCF with all electrons, though each metal had only two or three gases. No larger cell was tried, and no second code has repeated a film.", "lab_check": "Against hydroxyls' measured O 1s shifts in eight crystalline hydroxides and oxyhydroxides, r²SCAN's were 14% (0.16 eV) off on average, mostly too small, which passes our bar of 25%. LAK's and HSE06's were 12% off. In amorphous InGaZnO₄, ZnGa₂O₄ and ZnAl₂O₄, seven separations of O 1s from a metal's line, less the same in that metal's own oxide, were 92% (0.23 eV) off in r²SCAN, which misses that bar, though the sources themselves scatter by 0.1 to 0.3 eV. The shifts of metal–metal bonds in GaSe and InSe had the right sign and were 33% too small, but are too few for a test. No shift at a vacancy or a hydride was checked.", "series": "XPS shifts: added H atoms in amorphous Ga–Zn oxide (Ga:Zn = 1:5)", "cell": {"name": "cell 1, site 130", "atoms_with_no_defect": "Ga12 Zn60 O78", "side_Å": 12.43, "film's_density_g/cm³": 5.27}, "charge": "−1", "hydrogen_is": "H on metal", "atoms_within_4_Å_of_the_defect_or_described_below,_by_their_numbers_in_this_cell,_xyz_in_Å": "H 150: 0.00 0.00 0.00; Zn 71: -1.42 0.10 -0.65; Zn 69: 2.27 -0.70 -1.37; O 92: 2.67 0.63 0.15; Zn 38: 2.02 0.25 1.91; O 146: -1.65 2.32 -0.10; O 113: 0.51 1.40 2.47; O 131: 1.64 0.80 -2.34; Zn 20: -0.09 2.75 1.21; O 116: -2.62 -1.46 -0.71; Zn 15: 2.11 2.14 -1.00; O 134: -1.73 0.13 -2.65; O 81: -1.23 -1.38 2.66; Zn 33: -0.10 0.98 -3.16; Ga 1: 0.18 -2.48 2.27; O 135: 1.81 -1.64 2.33; O 114: -0.25 -3.37 0.70; Zn 19: -0.89 0.41 3.32; Zn 36: -1.65 -1.83 -2.53; O 102: 0.64 3.46 -0.55; O 142: 0.14 -2.59 -2.55; Zn 57: 0.85 -3.45 -0.97; O 139: 2.56 -2.54 -0.93; Zn 23: -2.28 -3.13 0.26; Ga 10: -0.99 3.50 -1.46", "about_this_form": ["This form came from a search for H on metal, which usually isn't the lowest at this charge: in r²SCAN a hydroxyl beside a metal–metal bond is often lower.", "The film doesn't go back once this defect is undone, so its changes include a lasting rearrangement."], "atoms": [{"line": "O 1s of atom 146", "is": "the most changed O within 4 Å", "neighbours_(and_how_many_O_each_metal_has)": "Ga at 1.82 Å (4 O), Ga at 1.92 Å (4 O), Zn at 2.08 Å (4 O), Zn at 2.30 Å (3 O)", "from_the_defect_Å": 2.85, "in_the_perfect_film": "Ga at 1.84 Å (4 O), Ga at 1.97 Å (4 O), Zn at 2.12 Å (4 O), Zn at 2.13 Å (4 O)", "moved_from_there_Å": 0.03, "initial-state_shift_in_r²SCAN_eV": 0.74, "of_which_the_change_from_the_perfect_film_eV": -0.39, "shift_with_the_hole_eV": {"r²SCAN": 0.73, "LAK": 0.72, "HSE06": 0.79}}, {"line": "Zn 2p of atom 71", "is": "the nearest metal to an H on metal", "neighbours": "O at 1.97, 2.03 and 2.30 Å; H at 1.56 Å; nearest metal Zn at 2.70 Å", "from_the_defect_Å": 1.56, "in_the_perfect_film": "O at 1.94, 2.00, 2.12 and 2.15 Å; nearest metal Zn at 2.82 Å", "moved_from_there_Å": 1.36, "initial-state_shift_in_r²SCAN_eV": 0.5, "of_which_the_change_from_the_perfect_film_eV": -0.3, "shift_with_the_hole_eV": {"r²SCAN": 0.34, "LAK": 0.32, "HSE06": 0.3}}], "other_atoms_within_4_Å": {"columns": "the atom (and its neighbours), its distance from the defect in Å, its initial-state shift in r²SCAN, and the change in that from the perfect film, in eV", "rows": ["Zn 69 (4 O) 2.75 0.24 -0.03", "O 92 (GaZn3) 2.75 -0.14 -0.06", "Zn 38 (4 O) 2.79 -0.32 0.06", "O 113 (Zn4) 2.89 0.02 0.00", "O 131 (Zn4) 2.96 0.11 -0.14", "Zn 20 (4 O) 3.00 0.14 -0.07", "O 116 (Zn4) 3.08 -0.28 -0.24", "Zn 15 (4 O) 3.16 0.04 -0.10", "O 134 (Zn4) 3.17 -0.35 -0.33", "O 81 (GaZn3, was GaZn2) 3.23 -0.21 0.08", "Zn 33 (4 O) 3.31 -0.27 0.03", "Ga 1 (4 O) 3.37 0.18 0.07", "O 135 (GaZn3) 3.37 0.03 0.12", "O 114 (GaZn3) 3.46 0.36 0.01", "Zn 19 (4 O) 3.46 -0.15 0.05", "Zn 36 (4 O) 3.53 -0.12 -0.04", "O 102 (GaZn3) 3.56 0.30 -0.15", "O 142 (Zn3) 3.64 -0.24 -0.03", "Zn 57 (4 O) 3.68 0.07 0.05", "O 139 (Zn4) 3.73 0.17 0.12", "Zn 23 (4 O) 3.88 -0.23 -0.13", "Ga 10 (4 O) 3.92 0.06 -0.09"]}, "initial-state_shifts_in_r²SCAN_of_the_cell's_78_O": {"mean_change_from_the_perfect_film_of_the_12_within_4_Å_eV": -0.08, "greatest_eV": {"here": 0.74, "at_the_same_sites_in_the_perfect_film": 1.13}, "number_over_+0.8_eV": {"here": 0, "at_the_same_sites_in_the_perfect_film": 1}}, "rough_addition_to_the_shifts_beside_the_defect_if_it_were_alone,_with_no_background_or_free_carriers,_as_a_point_charge_in_the_film's_calculated_static_permittivity_eV": -0.24, "mean_seconds_for_one_hole_on_16_vCPUs,_with_the_last_two_starting_from_r²SCAN's_orbitals": {"the start in PBEsol": 208, "r²SCAN": 262, "LAK": 311, "HSE06": 2515}, "run_times": ["r²SCAN ground state, with core levels and field gradients, in VASP, 2 runs (150 to 151 atoms): 291 to 464 s each on 16 vCPUs (AMD EPYC, Intel Xeon).", "single points with a core hole in r²SCAN, then LAK, then HSE06, in VASP, 2 runs (151 atoms): 2,989 to 3,607 s each on 16 vCPUs (AMD EPYC, Intel Xeon).", "LAK ground state, with core levels and field gradients, in VASP (151 atoms): 353 s on 16 vCPUs (Intel Xeon).", "HSE06 ground state, with core levels and field gradients, in VASP (151 atoms): 1,758 s on 16 vCPUs (Intel Xeon)."]}